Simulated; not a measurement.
{"formula": "Ti2MnCoPt2Ga2", "space_group": "P-4m2", "property": "magnetic ground state among collinear orders", "method": {"name": "r²SCAN", "program": "dft", "known_error": "On metals of V to Ni other than oxides and halides in our tests, it told rightly whether a magnet has a net moment or is an antiferromagnet in 82 of 96, made strong magnets' net moments 14% too large on average, and gave moments to 13 of 22 that have no magnetic order. Its competing phases and elements may have used any of our builds. Put on one zero, their energies agreed within 0.13 meV per atom in nine of ten, but about one magnetic run in fifty ended in another state."}, "notes": ["The moments are spins alone, and a site's is that within a sphere whose radius is about 0.4 of its atom's shortest bond.", "A label such as Pt1 counts that element's sites, in the structure's order.", "The values with spin–orbit coupling rest on a further run, with no atom moved and the spins started along c. All the others leave it out.", "Moments that are too large can reverse the polarisation's sign, as they do in iron.", "r²SCAN puts the magnetic metals Cr, Fe and Co too low in energy beside many of their compounds, so one that has been made can seem unstable, most of all where that element is among its competing phases.", "In our tests r²SCAN made most magnetic metals' net moments too large, a few by over half. A weak moment can be several times too large, and even a large one may not be real."], "caution": "Some of these results are doubtful; see the notes after them.", "structure": {"cell": {"a": 4.298, "c": 6.208}, "sites": [["Ti", "2g", 0, 0.5, 0.255], ["Mn", "1a", 0, 0, 0], ["Co", "1c", 0.5, 0.5, 0.5], ["Pt", "1b", 0.5, 0.5, 0], ["Pt", "1d", 0, 0, 0.5], ["Ga", "2g", 0, 0.5, 0.7462]], "relaxed_in": "r²SCAN", "starting_structure": "a calculated one from the Open Quantum Materials Database"}, "values": {"magnetic_order": "ferrimagnetic", "kind_of_order_is_decided_in_this_method": false, "net_moment_μB_per_formula_unit": 1.25, "magnetisation_T": 0.13, "site_moments_μB": {"Ti": -0.27, "Mn": 3.42, "Co": -1.71, "Pt1": 0.1}, "spin_polarisation_at_fermi_level_percent": -39, "with_spin_orbit": {"sizes_of_spin_moments_μB": {"Ti": 0.26, "Mn": 3.43, "Co": 1.71}, "net_spin_moment_μB_per_formula_unit": 1.28}, "without_it_on_the_same_k_points": {"sizes_of_spin_moments_μB": {"Ti": 0.27, "Mn": 3.43, "Co": 1.71}, "net_spin_moment_μB_per_formula_unit": 1.26}, "list_of_orders": [{"order": "the ground state's order (spins opposed in none of the Mn–Mn pairs at 4.28 Å, all of the Co–Mn pairs at 4.38 Å and none of the Mn–Mn pairs at 6.33 Å)", "energy_meV_per_magnetic_atom": -110}, {"order": "spins opposed in all of the Mn–Mn pairs at 4.28 Å, half of the Co–Mn pairs at 4.38 Å and none of the Mn–Mn pairs at 6.33 Å", "energy_meV_per_magnetic_atom": -108}, {"order": "spins opposed in all of the Mn–Mn pairs at 4.28 Å, half of the Co–Mn pairs at 4.38 Å and all of the Mn–Mn pairs at 6.33 Å", "energy_meV_per_magnetic_atom": -97}, {"order": "parallel spins", "energy_meV_per_magnetic_atom": 0}]}, "ground_state": {"method": "r²SCAN", "program": "dft", "energy_above_hull_meV_per_atom": 94}, "notes_on_the_results": {"notes": ["By their coarse meshes of k-points, the list's energies can be several meV off.", "The polarisation is averaged over about 0.1 eV, and is negative since it favours the minority spin.", "The magnetic order is undecided, since the lowest states are too close to rank with confidence. One of them has opposed spins and no net moment, and the values are for another. Spins are parallel out to 4.30 Å, and opposed in all of the Co–Mn pairs at 4.34 Å and in none of the Co–Co pairs at 6.08 Å.", "This is the lowest state found from eight collinear starts. The list's distances and energies, per Mn or Co atom, are from rougher runs with fewer k-points, on the structure relaxed from parallel spins. With the two compared states relaxed and with the full k-points, this state lies 116 meV per Mn or Co atom below parallel spins. The list leaves out further states, from −59 up."]}}